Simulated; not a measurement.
{"formula": "ZrO2", "space_group": "P2_1/c", "property": "a dopant's or impurity's charge states, levels and formation energy", "of": {"defect": "C on Zr's site"}, "series": ["Guests on Zr's site in ZrO2 (P2_1/c)", "C on Zr's site in different crystals"], "results": {"r²SCAN": {"method": {"name": "r²SCAN supercell at one k-point, searched from several starting structures in PBEsol, with more supplied afterwards, corrected for its size, and set against HSE06's band edges, with the energies of the states that are stable or nearly so from a larger supercell of 144 atoms", "program": "VASP 6.6.1 for the supercells and the alignment of the band edges, and our DFT code for the host's permittivities, gap in HSE06 and competing phases, with our own scripts for the search, the relaxations and the size correction", "known_error": "As it's run here, against 16 measured levels of s and p elements on a site (12 in Si or Ge), this method was 0.09 eV off on average, or 7% of the gap (34% at worst), where guessing mid-gap is 31% off. That passed our mark. It gave no value for 2 more. The tests of the method as it's run here weren't blind: the calculation, and our rules for which values count, were refined after results on those cases had been seen, though nothing was fitted to them. Formation energies were checked only for 8 interstitial 3d metals in Si, and were 0.43 eV (16%) from measured ones on average, and mostly too low.", "formation_energies": "They are VASP's, all lowered by 0.19 eV, which is our DFT code's difference from it on single points at a charge of 0, each with its own elements. That is because VASP's PAW files here are lighter. At a charge of +4 the shifted energy still lies about 0.11 eV above our DFT code's."}, "values": {"host_band_gap_in_HSE06_eV": 5.21, "stable_charges": [0, -2], "further_charges_may_be_stable": true, "transition_levels": [{"charges": "0/-2", "above_valence_band_eV": 4.28, "below_conduction_band_eV": 0.92}], "formation_energy_with_fermi_level_at_valence_band_top_eV": {"0": 1.94, "-1": 6.36, "-2": 10.5}, "formation_energy_with_fermi_level_in_mid_gap_eV": 1.94, "growth_for_these_energies": {"favours_the_defect": "most", "chemical_potentials_from_elements_at_0_K_eV": {"C": -1.89, "Zr": -9.04}, "in_equilibrium_with": ["solid CO₂ from the Materials Project"]}, "capture_of_a_carrier": {"charge_before": -2, "captures": "hole", "zero_phonon_line_eV": 4.15, "relaxation_energy_eV": 2.72, "mean_phonon_energy_meV": null, "huang_rhys_factor": null, "classical_barrier_to_nonradiative_capture_eV": null, "emission_peak_if_radiative_eV": 1.42, "emission_width_at_300_K_eV": null}}, "bader_charges": {"method": "Bader's partition of r²SCAN's density in our DFT code, on VASP's structures and spins, in units of e. They are usually much smaller than formal charges.", "by_the_cell's_charge": {"+4": {"guest": 2.33, "atom_that_it_replaces": 2.69, "nearest_neighbours": [{"element": "O", "count": 3, "mean_charge": -1.28, "in_the_perfect_crystal": -1.33}]}, "+1": {"guest": 2.36, "atom_that_it_replaces": 2.69, "nearest_neighbours": [{"element": "O", "count": 3, "mean_charge": -1.3, "in_the_perfect_crystal": -1.32}]}, "0": {"guest": 2.35, "atom_that_it_replaces": 2.69, "nearest_neighbours": [{"element": "O", "count": 3, "mean_charge": -1.3, "in_the_perfect_crystal": -1.32}]}, "−2": {"guest": 1.21, "atom_that_it_replaces": 2.69, "nearest_neighbours": [{"element": "O", "count": 2, "mean_charge": -1.31, "in_the_perfect_crystal": -1.32}]}}}, "second_code": {"method": "Our DFT code repeated the stable states in r²SCAN as single points on VASP's structures and spins, with its own PAW files and its own energies of the elements. It then searched each for a lower electronic state, with the spin free and the atoms held. The structures, the band edges, any change in a larger supercell and any hydrogen-like estimate are taken from the first calculation, so those aren't checked.", "levels_above_valence_band": {"(0/−2)": {"VASP_eV": 4.28, "dft_eV": 4.32, "difference_as_percent_of_the_gap": 0.7}}, "formation_energy_from_the_elements_in_mid_gap": {"VASP_eV": 9.28, "dft_eV": 9.09, "difference_as_percent": -2.1}, "search_by_charge": {"+4": "It found no state more than 0.05 eV lower.", "+1": "It found no state more than 0.05 eV lower.", "0": "It found no state more than 0.05 eV lower.", "−2": "It found no state more than 0.05 eV lower."}}, "g0w0": {"method": "Our DFT code ran G₀W₀ from r²SCAN, without spin–orbit coupling, on the host's own cell, with a k-mesh of 3×3×3, and on the defect's closed shells, with the supercell's 72 sites and one k-point. A closed shell's quasiparticle gives the level with the atoms held, and our own code corrects that for the cell's size, taking its charge as a point. VASP's energy of the relaxation that follows is added where an electron leaves, and subtracted where one arrives. A level that takes several electrons at once is the mean of its steps. These levels weren't converged in the cell's size or checked against measurements, and a d or f level can depend strongly on the functional from which G₀W₀ starts.", "host's_gap_eV": 5.5, "levels": {"(0/−2)": {"r²SCAN's_level_as_percent_of_HSE06's_gap": 82, "no_value_in_G₀W₀": "Some of the charge went to a band."}}}}, "HSE06": {"method": {"name": "HSE06 supercell at one k-point, with the atoms relaxed from where r²SCAN left them after a search in PBEsol, and from the structures that were supplied afterwards, and corrected for its size, with r²SCAN's changes of energy in a larger supercell of 144 atoms", "program": "Our DFT code, after the semilocal runs in VASP 6.6.1, with our own scripts for the search, the relaxations and the size correction", "known_error": "As it's run here, against 18 measured levels of s and p elements on a site (13 in Si or Ge), this method was 0.08 eV off on average, or 9% of the gap (36% at worst), and mostly too high, where guessing mid-gap is 32% off. That passed our mark. The tests of the method as it's run here weren't blind: the calculation, and our rules for which values count, were refined after results on those cases had been seen, though nothing was fitted to them."}, "values": {"host_band_gap_eV": 5.29, "stable_charges": null, "transition_levels": [{"charges": "+2/+1", "above_valence_band_eV": null, "below_conduction_band_eV": null}, {"charges": "+1/0", "above_valence_band_eV": null, "below_conduction_band_eV": null}, {"charges": "0/-2", "above_valence_band_eV": 4.45, "below_conduction_band_eV": 0.83}]}}, "DD-RSH-CAM": {"method": {"name": "DD-RSH-CAM supercell at one k-point, with the atoms relaxed from where r²SCAN left them after a search in PBEsol, and from the structures that were supplied afterwards, and corrected for its size, with r²SCAN's changes of energy in a larger supercell of 144 atoms", "program": "Our DFT code, after the semilocal runs in VASP 6.6.1, with our own scripts for the search, the relaxations and the size correction", "known_error": "As it's run here, against 16 measured levels of s and p elements on a site (13 in Si or Ge), this method was 0.10 eV off on average, or 10% of the gap (42% at worst), and mostly too high, where guessing mid-gap is 31% off. That passed our mark. It gave no value for 2 more. The tests of the method as it's run here weren't blind: the calculation, and our rules for which values count, were refined after results on those cases had been seen, though nothing was fitted to them."}, "values": {"host_band_gap_eV": 6.33, "stable_charges": null, "transition_levels": [{"charges": "+4/+1", "above_valence_band_eV": null, "below_conduction_band_eV": null}, {"charges": "+1/0", "above_valence_band_eV": null, "below_conduction_band_eV": null}, {"charges": "0/-2", "above_valence_band_eV": 5.2, "below_conduction_band_eV": 1.13}]}}}, "agreement": "This defect has no settled list of stable charges in HSE06 or DD-RSH-CAM, so the functionals aren't compared on those, or on whether it has donor or acceptor levels. The one level that can be compared is (0/−2): r²SCAN, HSE06 and DD-RSH-CAM put it 82%, 84% and 82% of the way up their gaps, and differ by 2% of the gap. Levels that aren't settled in HSE06 and DD-RSH-CAM are left out of this comparison, and may differ more. These results aren't independent: they share the structures that were supplied, the hybrids otherwise start from r²SCAN's structures and spins, or from each other's, and try no other charge, and r²SCAN takes HSE06's band edges.", "formation_energy_from_the_elements_in_mid_gap": {"about": "The guest comes from its element at 0 K, and any atom that it replaces returns to its own, so no compound limits their chemical potentials. The Fermi level is in the middle of HSE06's gap, and each method has its own lowest charge there. The elements have r²SCAN's structures and magnetic orders in each method, but for weak moments and moves worth under 0.05 eV, and any change that r²SCAN found in a larger supercell is added in each. Unless it's noted otherwise, the r²SCAN and rev-vdW-DF2 values are VASP's, shifted by our DFT code's difference from it on single points in r²SCAN. The HSE06 value comes from the same code and supercells as its levels, with no dispersion forces. The rev-vdW-DF2 value comes from single points in VASP on r²SCAN's structures and spins, at each charge within 0.5 eV of the lowest in r²SCAN. HSE06's and rev-vdW-DF2's formation energies haven't been checked against measurements. HSE06's value rests on elemental Zr, and a hybrid is poorly suited to a metal with partly filled d bands.", "r²SCAN": {"program": "VASP, shifted towards our DFT code", "charge": 0, "energy_eV": 9.09}, "HSE06": {"program": "our DFT code", "charge": 0, "energy_eV": 8.68, "by_charge_with_fermi_level_at_valence_band_top_eV": {"0": 8.68, "−2": 17.59}}, "rev-vdW-DF2": {"program": "VASP, shifted towards our DFT code", "charge": 0, "energy_eV": 8.65}, "agreement": {"on_the_sign": "they agree", "spread_eV": 0.44, "spread_as_percent_of_the_mean_size": 5}}, "explaining_quantities": {"about": "These are for the first supercell, and the charges that came out stable, except those whose energy is only an estimate. Each functional relaxes from the last one's structure, and stops once it's predicted to gain under 8 meV more (16 in r²SCAN, after its first step), so distances may be a few hundredths of an Å off its own minimum, or still the last one's. One k-point can split bonds that should be equal, by as much as 6% for a soft centre in a narrow gap, and so a splitting of that size doesn't show a real distortion. A guest's move off its site may be false too. Orbitals are Kohn–Sham ones at the supercell's one k-point, which misses the band edges, and count from that functional's own valence-band top with no correction for the cell's charge, so they aren't transition levels. The nearest atoms needn't all be bonded.", "host_band_edges_on_r²SCAN's_structure_with_the_mean_potentials_aligned": {"r²SCAN": {"valence_band_top_eV": 0.0, "conduction_band_bottom_eV": 4.15}, "HSE06": {"valence_band_top_eV": -0.7, "conduction_band_bottom_eV": 4.51}}, "host_static_permittivity_in_r²SCAN_principal_values": [16.5, 21.0, 22.8], "r²SCAN": {"moments_and_shares": "within VASP's atomic spheres", "nearest_atoms_of_the_replaced_atom_Å": {"O": [2.06, 2.07, 2.15, 2.16, 2.17, 2.26, 2.26]}, "by_charge": {"+4": {"is_settled": false, "nearest_atoms_Å": {"O": [1.27, 1.31, 1.31, 2.28, 2.87, 2.97], "Zr": [2.64]}, "guest_off_its_site_Å": 1.23, "largest_move_of_a_host_atom_Å": 1.79, "the_cell's_moment_μB": 0, "highest_filled_orbital": {"eV": 0.06, "percent_on_the_guest": 0}, "lowest_empty_orbital": {"eV": 3.46, "percent_on_the_guest": 0}}, "+1": {"is_settled": false, "nearest_atoms_Å": {"O": [1.28, 1.28, 1.31, 2.59, 3.13], "Zr": [2.6, 3.0]}, "guest_off_its_site_Å": 1.31, "largest_move_of_a_host_atom_Å": 0.39, "the_cell's_moment_μB": 1, "moment_on_the_guest_μB": 0.0, "highest_filled_orbital": {"eV": -0.03, "percent_on_the_guest": 0}, "lowest_empty_orbital": {"eV": 0.8, "percent_on_the_guest": 0}}, "0": {"nearest_atoms_Å": {"O": [1.28, 1.28, 1.32, 2.58, 3.15], "Zr": [2.6, 3.0]}, "guest_off_its_site_Å": 1.31, "largest_move_of_a_host_atom_Å": 0.39, "the_cell's_moment_μB": 0, "highest_filled_orbital": {"eV": -0.02, "percent_on_the_guest": 0}, "lowest_empty_orbital": {"eV": 4.29, "percent_on_the_guest": 7}}, "-2": {"nearest_atoms_Å": {"O": [1.29, 1.32, 2.57, 2.67, 2.86], "Zr": [2.66, 2.67]}, "guest_off_its_site_Å": 1.54, "largest_move_of_a_host_atom_Å": 0.6, "the_cell's_moment_μB": 0, "highest_filled_orbital": {"eV": 1.09, "percent_on_the_guest": 30}, "lowest_empty_orbital": {"eV": 4.2, "percent_on_the_guest": 15}}}}, "HSE06": {"moments_and_shares": "Hirshfeld's and Voronoi's, in our DFT code", "nearest_atoms_of_the_replaced_atom_Å": {"O": [2.06, 2.06, 2.15, 2.15, 2.17, 2.26, 2.27]}, "by_charge": {"+4": {"is_settled": false, "nearest_atoms_Å": {"O": [1.26, 1.29, 1.3, 2.34, 2.9, 3.02], "Zr": [2.64]}, "guest_off_its_site_Å": 1.26, "largest_move_of_a_host_atom_Å": 1.81, "the_cell's_moment_μB": 0, "highest_filled_orbital": {"eV": 0.12, "percent_on_the_guest": 0}, "lowest_empty_orbital": {"eV": 5.09, "percent_on_the_guest": 0}}, "+2": {"is_settled": false, "nearest_atoms_Å": {"O": [1.28, 1.28, 1.3, 2.6, 2.77], "Zr": [2.6, 2.98]}, "guest_off_its_site_Å": 1.34, "largest_move_of_a_host_atom_Å": 1.15, "the_cell's_moment_μB": 0, "highest_filled_orbital": {"eV": 0.15, "percent_on_the_guest": 0}, "lowest_empty_orbital": {"eV": 5.25, "percent_on_the_guest": 0}}, "+1": {"is_settled": false, "nearest_atoms_Å": {"O": [1.27, 1.28, 1.3, 2.59, 3.15], "Zr": [2.59, 2.99]}, "guest_off_its_site_Å": 1.33, "largest_move_of_a_host_atom_Å": 0.4, "the_cell's_moment_μB": 1, "moment_on_the_guest_μB": 0.0, "highest_filled_orbital": {"eV": -0.06, "percent_on_the_guest": 0}, "lowest_empty_orbital": {"eV": 2.23, "percent_on_the_guest": 0}}, "0": {"is_settled": false, "nearest_atoms_Å": {"O": [1.27, 1.28, 1.3, 2.58, 3.16], "Zr": [2.59, 2.99]}, "guest_off_its_site_Å": 1.31, "largest_move_of_a_host_atom_Å": 0.39, "the_cell's_moment_μB": 0, "highest_filled_orbital": {"eV": -0.04, "percent_on_the_guest": 0}, "lowest_empty_orbital": {"eV": 5.48, "percent_on_the_guest": 3}}, "-2": {"is_settled": false, "nearest_atoms_Å": {"O": [1.3, 1.3, 2.57, 2.69, 2.86], "Zr": [2.65, 2.68]}, "guest_off_its_site_Å": 1.56, "largest_move_of_a_host_atom_Å": 0.6, "the_cell's_moment_μB": 0, "highest_filled_orbital": {"eV": 1.23, "percent_on_the_guest": 40}, "lowest_empty_orbital": {"eV": 5.4, "percent_on_the_guest": 15}}}}, "DD-RSH-CAM": {"moments_and_shares": "Hirshfeld's and Voronoi's, in our DFT code", "nearest_atoms_of_the_replaced_atom_Å": {"O": [2.05, 2.07, 2.14, 2.14, 2.16, 2.27, 2.29]}, "by_charge": {"+4": {"is_settled": false, "nearest_atoms_Å": {"O": [1.26, 1.28, 1.28, 2.41, 2.91, 3.08], "Zr": [2.64]}, "guest_off_its_site_Å": 1.3, "largest_move_of_a_host_atom_Å": 1.81, "the_cell's_moment_μB": 0, "highest_filled_orbital": {"eV": 0.15, "percent_on_the_guest": 0}, "lowest_empty_orbital": {"eV": 6.28, "percent_on_the_guest": 0}}, "+1": {"is_settled": false, "nearest_atoms_Å": {"O": [1.26, 1.27, 1.28, 2.58, 3.15], "Zr": [2.58, 2.97]}, "guest_off_its_site_Å": 1.36, "largest_move_of_a_host_atom_Å": 0.43, "the_cell's_moment_μB": 1, "moment_on_the_guest_μB": 0.0, "highest_filled_orbital": {"eV": -0.05, "percent_on_the_guest": 0}, "lowest_empty_orbital": {"eV": 3.8, "percent_on_the_guest": 0}}, "0": {"is_settled": false, "nearest_atoms_Å": {"O": [1.26, 1.27, 1.28, 2.57, 3.17], "Zr": [2.58, 2.97]}, "guest_off_its_site_Å": 1.34, "largest_move_of_a_host_atom_Å": 0.43, "the_cell's_moment_μB": 0, "highest_filled_orbital": {"eV": -0.04, "percent_on_the_guest": 0}, "lowest_empty_orbital": {"eV": 6.52, "percent_on_the_guest": 1}}, "-2": {"is_settled": false, "nearest_atoms_Å": {"O": [1.28, 1.28, 2.57, 2.7, 2.87], "Zr": [2.66, 2.68]}, "guest_off_its_site_Å": 1.57, "largest_move_of_a_host_atom_Å": 0.58, "the_cell's_moment_μB": 0, "highest_filled_orbital": {"eV": 1.46, "percent_on_the_guest": 42}, "lowest_empty_orbital": {"eV": 6.48, "percent_on_the_guest": 10}}}}}, "structure": {"host": {"relaxed_in": "r²SCAN", "relaxed_by": "our DFT code", "cell": {"a": 5.153, "b": 5.225, "c": 5.33, "beta": 99.41}, "sites": [["Zr", "4e", 0.2239, 0.0421, 0.2903], ["O", "4e", 0.0504, 0.7427, 0.5221], ["O", "4e", 0.4311, 0.167, 0.6554]], "starting_structure": "a measured one from the Crystallography Open Database"}, "defect_in_r²SCAN": {"supercell_vectors_Å": [[6.014, -5.225, -5.27], [6.014, 5.225, -5.27], [3.43, 0.0, 10.51]], "the_16_nearest_atoms_from_the_guest_by_charge_Å": {"+4, not settled": [["O", 0.68, 0.31, -1.03], ["O", 0.58, -0.33, 1.13], ["O", -1.28, 0.23, 0.19], ["O", -0.34, -2.21, -0.46], ["Zr", -0.72, 1.29, 2.18], ["O", -1.62, 0.14, -2.36], ["O", -1.28, -2.62, 0.6], ["O", -1.47, 2.65, 0.72], ["Zr", -2.59, 1.59, -1.03], ["Zr", 2.67, 1.55, -0.91], ["O", -0.95, -2.6, -1.7], ["O", 1.37, 2.95, -0.19], ["Zr", 2.26, -1.48, 1.83], ["O", 3.23, 0.03, 0.48], ["Zr", -0.01, 1.1, -3.19], ["O", 1.01, 2.23, 2.42]], "+1, not settled": [["O", 0.01, 0.9, -0.91], ["O", 0.5, -1.17, -0.15], ["O", -0.32, 0.31, 1.24], ["O", 2.4, 0.7, 0.66], ["Zr", 1.41, -0.92, 1.98], ["Zr", 1.84, 2.25, -0.75], ["O", -2.91, 0.76, 0.85], ["O", -2.37, 0.72, -2.11], ["O", -2.4, -2.12, 0.96], ["Zr", -1.71, 1.77, 2.28], ["O", -2.03, -2.03, -1.86], ["O", 0.11, -2.35, 2.54], ["O", 2.82, 0.61, -1.97], ["O", 2.76, -2.01, 0.86], ["Zr", -0.8, 1.74, -3.0], ["Zr", 1.73, -3.12, -0.79]], "0": [["O", -0.01, 0.9, -0.91], ["O", 0.52, -1.17, -0.14], ["O", -0.32, 0.31, 1.24], ["O", 2.39, 0.71, 0.65], ["Zr", 1.42, -0.9, 1.98], ["Zr", 1.82, 2.26, -0.75], ["O", -2.93, 0.78, 0.85], ["O", -2.41, 0.74, -2.11], ["O", -2.42, -2.1, 0.97], ["O", -1.93, -2.02, -1.87], ["Zr", -1.72, 1.77, 2.28], ["O", 0.1, -2.32, 2.55], ["O", 2.82, 0.63, -1.98], ["O", 2.77, -2.0, 0.86], ["Zr", -0.83, 1.73, -3.0], ["Zr", 1.73, -3.11, -0.8]], "-2": [["O", 0.85, -0.05, -0.97], ["O", 0.44, -0.47, 1.15], ["O", -2.35, -0.19, 1.03], ["Zr", -0.96, 0.76, 2.36], ["Zr", -2.39, 0.98, -0.65], ["O", -1.57, -0.31, -2.13], ["O", -1.43, 2.28, 0.96], ["O", 1.37, 2.61, 0.02], ["O", -0.94, 2.24, -1.71], ["Zr", 2.65, 1.2, -0.72], ["O", 1.43, -2.66, 0.08], ["Zr", 0.03, 0.7, -3.01], ["O", 0.86, 1.85, 2.63], ["O", 3.27, -0.33, 0.64], ["Zr", 2.14, -1.95, 1.79], ["O", 1.77, 1.74, -2.56]]}}}, "notes": {"on all the methods": ["Charges from +4 to −2 were calculated, in a supercell of 72 atoms whose images lie 9.6 Å apart. There, at one mean-value k-point, away from Γ, VASP relaxed 274 defect structures with PBEsol, and then, with r²SCAN, the best at each charge that the defect held. A relaxation stops, often at its first step in the second functional, once it is predicted to gain under 4 meV more in the first or 8 meV in the second (16 after its first step), and that gain is counted. One that runs out of steps may have up to 50 meV left. The size correction (after Kumagai and Oba) uses a static permittivity of 17 to 23 by axis. Of the structures in PBEsol, 168 began from random distortions, at charges of +4, +3, +2, +1, 0, −1 and −2, and 65 of these came to no usable end. Another twelve began with the guest bonded to a nearby cation. An earlier best structure at each such charge was also relaxed further in PBEsol, towards a tolerance of 0.2 meV. Where PBEsol left other forms near the best there, the lowest few were relaxed in r²SCAN too. Last, eleven in PBEsol began from the best structure of a nearby charge. That stage found no clearly lower state that is counted. Since the first supercell's size can decide between close structures, two more of them, at charges of +4 and +3, were relaxed in r²SCAN in a larger one too. No clearly lower state came of that. After all that, one more structure was supplied, since other runs of ours suggested a lower state or a further stable charge. At −2 there was one from an earlier search of ours for the same defect, in PBEsol and r²SCAN. That one was relaxed in r²SCAN in the first supercell and, if it was sound there, in the larger one, which decides. That lowered r²SCAN's own state by 0.37 eV at −2. No such find was supplied at other charges, whose changes in the larger supercell stay as they were.", "An electron that might trap itself beside it wasn't sought.", "Only the nearest neighbours are listed, so longer bonds may be left out.", "Every value leaves out spin–orbit coupling, which in r²SCAN hardly changes the host's gap.", "The host was relaxed with its symmetry kept. On a coarser k-mesh that both codes took, VASP's gap with the supercell's PAW files differs from our DFT code's in HSE06 by +0.003 eV (+0.1%), and in DD-RSH-CAM by +0.014 eV (+0.2%).", "DD-RSH-CAM's share of exact exchange comes from the electronic permittivity in r²SCAN, and wasn't made self-consistent. Fitted to the screening in the random-phase approximation on r²SCAN's bands, its inverse range is 1.47 Å⁻¹.", "The search can still miss a lower structure. In 91 settled defects of a random sample, twelve further random starting structures at each charge that they held lowered the least energy at some Fermi level by over 0.1 eV in 11, in r²SCAN's first supercell. The median of those falls was 0.4 eV (17% of the gap), and the largest 1.9 eV. Counting unstable charges too, 27 of 424 states fell by over 0.1 eV. This record's search had one more round than was tested there, and how often that still misses a structure wasn't measured.", "To scale any error here, 0.1 eV is 1.9% of this crystal's gap in HSE06. The tests and other runs of ours that the methods' notes cite mostly used earlier builds of the programs."], "on r²SCAN": ["Aligned by the mean electrostatic potential, HSE06's valence-band top lies 0.70 eV below r²SCAN's, and its conduction-band bottom 0.36 eV above r²SCAN's, whose gap is 4.15 eV with the supercell's settings. Unless it is said below, a deep level stays put while those edges move, so its depth changes by that edge's shift.", "With r²SCAN, VASP also relaxed the states that are stable or nearly so in a larger supercell, of 144 atoms whose images lie 12.5 Å apart, and corrected them likewise. That changed their energies by +0.18 eV at +4, +0.35 eV at +3, +0.18 eV at +2, +0.09 eV at +1, +0.09 eV at 0, +0.10 eV at −1 and +0.13 eV at −2. The results include those changes, while the structures and the relaxation that follows a capture are the first cell's. Any other charge takes the change of the nearest one that was repeated. Counting from the valence-band top, the first cell alone gave (+4/+3) at 0.39 eV; (+3/+1) at 0.62 eV; (+1/0) at 0.81 eV; (0/−2) at 4.26 eV. Not all of that is settled.", "The level (0/−2) takes more than one electron at once (negative U), and there the charge −1 lies 0.14 eV higher.", "At a charge of 0, it has 3 O at 1.28 to 1.32 Å, where Zr had 7 O at 2.05 to 2.27 Å (of which 4 O are now 3.15 to 3.36 Å away), and lies 1.3 Å off the site. At a charge of +1, with one unpaired electron and 83% of the atoms' spin on two O, it has 3 O at 1.28 to 1.31 Å, where Zr had 7 O at 2.05 to 2.27 Å (of which 4 O are now 3.13 to 3.42 Å away), and lies 1.3 Å off the site. At a charge of −2, it has 2 O at 1.30 Å, where Zr had 7 O at 2.05 to 2.27 Å (of which 5 O are now 2.57 to 3.76 Å away), and lies 1.5 Å off the site. At a charge of +4, it has 3 O at 1.27 to 1.31 Å, where Zr had 7 O at 2.05 to 2.27 Å (of which 4 O are now 2.28 to 3.24 Å away), and lies 1.2 Å off the site, and one O atom has moved 1.8 Å off its site, and two O have formed a bond of 1.43 Å.", "At a charge of +2 it or the atoms near it can rearrange, but the best such structure that was found misses being stable by 0.05 eV where it comes nearest: it has 3 O at 1.28 to 1.32 Å, where Zr had 7 O at 2.05 to 2.27 Å (of which 4 O are now 2.73 to 3.36 Å away), and lies 1.3 Å off the site, and one O atom has moved 1.1 Å off its site, and two O have formed a bond of 1.48 Å.", "At a charge of −2 the defect can capture a hole from the valence-band top, which frees 4.15 eV. The atoms then move, by 6.2 amu^½ Å in mass-weighted distance, and give 2.72 eV to phonons, so the emission peaks at 1.42 eV. Of that relaxation, 0.29 eV is the correction for the cell's size, mostly for the ions' polarisation beyond it. The motion and its forces are only those within the cell. Any error in HSE06's gap passes into these energies. So this capture's relaxation may include a step from one well to another, which one pair of parabolas doesn't describe, and no phonon energy, Huang–Rhys factor, barrier or width is given. This capture is at the level (−1/−2), 4.15 eV above the valence-band top and 1.06 eV below the conduction-band bottom. That isn't among the levels above, since the state at a charge of −1 misses being stable by 0.14 eV where it comes nearest. In that state, with one unpaired electron and 63% of the atoms' spin on one C, it has 3 O at 1.36 to 1.40 Å, where Zr had 7 O at 2.05 to 2.27 Å (of which 4 O are now 3.01 to 3.17 Å away), and lies 1.0 Å off the site. The hole is taken from its band's edge, though by this method it first traps itself in this crystal, by 0.38 eV, which would lower the zero-phonon line by as much. In our tests of an earlier version of this method in GaN, emission peaks were 0.15 to 0.9 eV too low, or 4 to 26% of its gap.", "At a charge of +1, but for the move of the valence-band top to HSE06's, holes are bound hardly more deeply than in the perfect crystal, if at all, and may lie on the host. So that charge isn't counted. At a charge of +4, some of the holes are in a bond between the host's own O atoms. In r²SCAN the lowest such bond that we found in the perfect crystal, calculated likewise, has its own level (+2/0) 0.51 eV above the valence-band top. The defect's state in r²SCAN lies only 0.06 eV lower than it would with such holes in such bonds far away, so they are taken as the host's, and that method counts no charge from +4 up. Whether a charge more positive than 0 is stable isn't known, since that turns on an energy that this method can't give.", "These numbers aren't settled, and are only for information. With the Fermi level at the valence-band top, the formation energy came out at −0.42 eV at a charge of +4, 0.13 eV at +3, 0.66 eV at +2 and 1.12 eV at +1. Counted from the valence-band top, the runs put the level (+4/+1) at 0.51 eV and the level (+1/0) at 0.81 eV.", "O₂ is taken as no richer than at 1000 K and 1 bar, and all else is at 0 K.", "HSE06 often makes so wide a gap too narrow, by a few tenths of an eV or, in the widest, by over 2 eV, so levels may lie further from one edge or both than is given, and one just inside the true gap may be missed. The edges' error also passes into the formation energies of charged states, and of those with a shallow or localised carrier.", "The chemical potentials rest on energies at 0 K in r²SCAN, by our DFT code, of the elements, the host and any competing phases, each relaxed within its symmetry and searched for lower magnetic states in small cells. Those phases were picked from lists of known and predicted crystals by earlier calculations and learned potentials' estimates, so one may have been missed. Unmeasured cells that seem to be only the host with a little of the guest weren't counted.", "The formation energy depends only on the difference between the two chemical potentials, and other pairs may give the same.", "The potentials depend on a compound that is made of molecules, and is counted as a solid at 0 K. If it's a gas in a real growth, the defect's cost could differ by an eV or more.", "Between the charges +4 and +1 this C's Bader charge changes by only 0.03 e, so the carriers that make that difference probably lie mostly on the host's atoms.", "Between the charges +1 and 0 this C's Bader charge changes by only 0.01 e, so the carriers that make that difference probably lie mostly on the host's atoms.", "This C has no valence electron left to give once the defect's charge is 0, so at +4 the further holes are on the host's atoms."], "on HSE06": ["Our DFT code then relaxed the perfect cell and eight of the defect's structures in HSE06, on the same lattice. The perfect cell's atoms moved by up to 0.01 Å, which gained 0.04 eV, and the defect's structures were given the same moves beforehand. The valence-band top and the gap of 5.29 eV are HSE06's by our DFT code for the crystal's own cell, whose atoms were relaxed likewise, but on a k-mesh and with its symmetry kept. That widened the gap by 0.08 eV.", "The study in r²SCAN has these doubts. At a charge of +1, but for the move of the valence-band top to HSE06's, holes are bound hardly more deeply than in the perfect crystal, if at all, and may lie on the host. So that charge isn't counted. At a charge of +4, some of the holes are in a bond between the host's own O atoms. In r²SCAN the lowest such bond that we found in the perfect crystal, calculated likewise, has its own level (+2/0) 0.51 eV above the valence-band top. The defect's state in r²SCAN lies only 0.06 eV lower than it would with such holes in such bonds far away, so they are taken as the host's, and that method counts no charge from +4 up. Whether a charge more positive than 0 is stable isn't known, since that turns on an energy that this method can't give. The hybrid started only from what was supplied, and from that study's structures, so a level beside a charge of +1 isn't settled here either.", "At a charge of +4, some of the holes are in a bond between the host's own O atoms. In HSE06 the lowest such bond that we found in the perfect crystal, calculated likewise, has its own level (+2/0) 0.67 eV above the valence-band top. The defect's state in HSE06 lies only 0.14 eV lower than it would with such holes in such bonds far away, so they are taken as the host's, and that method counts no charge from +4 up. Whether a charge more positive than +2 is stable isn't known.", "At each structure's end our DFT code searched for a lower electronic state, with the net spin free. The atoms were held in that search, so it can miss a state that is lower only once they have moved. For the states that count it found none more than 0.03 eV lower.", "Last, this hybrid relaxed the defect straight from each supplied structure. At −2 that gave the state that counts, whose gain on relaxing is from there.", "With r²SCAN, VASP also relaxed the states that are stable or nearly so in a larger supercell, of 144 atoms whose images lie 12.5 Å apart, and corrected them likewise. That changed their energies by +0.18 eV at +4, +0.35 eV at +3, +0.18 eV at +2, +0.09 eV at +1, +0.09 eV at 0, +0.10 eV at −1 and +0.13 eV at −2. HSE06 wasn't run in that cell, and its energies at those charges are given the same changes. Any other charge takes the change of the nearest one that was repeated.", "As the Fermi level rises through the gap, the defect's charge seems to go from +4 to +2, then +1, then 0, then −2. (+4/+2) isn't settled, and came out 0.74 eV above the valence-band top and 4.55 eV below the conduction-band bottom. It takes more than one electron at once, but there the charge +3 lies 0.07 eV higher, so near that a negative U isn't shown. (+2/+1) isn't settled, and came out 0.76 eV above the valence-band top and 4.52 eV below the conduction-band bottom. (+1/0) isn't settled, and came out 0.79 eV above the valence-band top and 4.50 eV below the conduction-band bottom. (0/−2) lies 4.45 eV above the valence-band top and 0.83 eV below the conduction-band bottom. It takes more than one electron at once (negative U), and there the charge −1 lies 0.33 eV higher.", "Counting from the valence-band top, the study from r²SCAN's energies, in HSE06's gap of 5.21 eV on r²SCAN's structure, has (+4/+1) at 0.51 eV; (+1/0) at 0.81 eV; (0/−2) at 4.28 eV. Not all of that study's levels are settled.", "At a charge of 0, it has 3 O at 1.28 Å, where Zr had 7 O at 2.05 to 2.27 Å (of which 4 O are now 3.16 to 3.41 Å away), and lies 1.3 Å off the site. At a charge of +1, with one unpaired electron and 91% of the atoms' spin on two O, it has 3 O at 1.28 Å, where Zr had 7 O at 2.05 to 2.27 Å (of which 4 O are now 3.15 to 3.47 Å away), and lies 1.3 Å off the site. At a charge of +2, it has 3 O at 1.28 Å, where Zr had 7 O at 2.05 to 2.27 Å (of which 4 O are now 2.77 to 3.41 Å away), and lies 1.3 Å off the site, and one O atom has moved 1.1 Å off its site, and two O have formed a bond of 1.46 Å. At a charge of −2, it has 2 O at 1.30 Å, where Zr had 7 O at 2.05 to 2.27 Å (of which 5 O are now 2.57 to 3.81 Å away), and lies 1.6 Å off the site. At a charge of +4, it has 3 O at 1.26 to 1.30 Å, where Zr had 7 O at 2.05 to 2.27 Å (of which 4 O are now 2.34 to 3.27 Å away), and lies 1.3 Å off the site, and one O atom has moved 1.8 Å off its site, and two O have formed a bond of 1.41 Å.", "The defect's own relaxation in HSE06 gained 0.09 eV at +4, 0.09 eV at +3, 0.05 eV at +2, 0.06 eV at +1, 0.04 eV at 0, 0.02 eV at −1 and 0.03 eV at −2.", "The following capture's numbers are only for information, and aren't settled, since one of its two states isn't counted as stable. At a charge of −2 the defect can capture a hole from the valence-band top, which frees 4.12 eV. The atoms then move, by 6.3 amu^½ Å in mass-weighted distance, and give 2.89 eV to phonons, so the emission peaks at 1.23 eV. Of that relaxation, 0.27 eV is the correction for the cell's size, mostly for the ions' polarisation beyond it. The motion and its forces are only those within the cell. Any error in HSE06's gap passes into these energies. So this capture's relaxation may include a step from one well to another, which one pair of parabolas doesn't describe, and no phonon energy, Huang–Rhys factor, barrier or width is given. This capture is at the level (−1/−2), 4.12 eV above the valence-band top and 1.16 eV below the conduction-band bottom. That isn't among the levels above, since the state at a charge of −1 misses being stable by 0.33 eV where it comes nearest. In that state, with one unpaired electron and 56% of the atoms' spin on one C, it has 3 O at 1.37 Å, where Zr had 7 O at 2.05 to 2.27 Å (of which 4 O are now 3.01 to 3.20 Å away), and lies 1.1 Å off the site.", "HSE06 often makes so wide a gap too narrow, by a few tenths of an eV or, in the widest, by over 2 eV, so levels may lie further from one edge or both than is given, and one just inside the true gap may be missed.", "The search can miss holes that are trapped on separate anions, and the hybrid was given a further start for them only where its notes say so, on one choice of atoms. So a state with several holes may lie lower than any here, by some tenths of an eV or more, which would move or add levels on the valence band's side.", "At a charge of +2, some of the holes are in a bond between the host's own O atoms. In HSE06 the lowest such bond that we found in the perfect crystal, calculated likewise, has its own level (+2/0) 0.67 eV above the valence-band top.", "This C has no valence electron left to give once the defect's charge is 0, so at +2 and +4 the further holes are on the host's atoms."], "on DD-RSH-CAM": ["Our DFT code then relaxed the perfect cell and eight of the defect's structures in DD-RSH-CAM, on the same lattice. The perfect cell's atoms moved by up to 0.06 Å, which gained 0.17 eV, and the defect's structures were given the same moves beforehand. The valence-band top and the gap of 6.33 eV are DD-RSH-CAM's by our DFT code for the crystal's own cell, whose atoms were relaxed likewise, but on a k-mesh and with its symmetry kept. That widened the gap by 0.17 eV. DD-RSH-CAM's share of exact exchange falls from 100% at short range to 21% at long range, which is the inverse of the crystal's electronic permittivity, and is half way between at 0.3 Å. Where a band edge is made of d levels whose shell isn't full, DD-RSH-CAM's gap can be far too wide: by 1 to 3 eV in the monoxides from MnO to NiO (Liu et al., 2020, J. Phys.: Condens. Matter 32, 015502). In our tests it is 0.7 eV too wide in TiO₂, whose shell is empty, and in LiCoO₂, whose cobalt has no moment, it is 6.5 eV where HSE06 gives 4.2.", "The study in r²SCAN has these doubts. At a charge of +1, but for the move of the valence-band top to HSE06's, holes are bound hardly more deeply than in the perfect crystal, if at all, and may lie on the host. So that charge isn't counted. At a charge of +4, some of the holes are in a bond between the host's own O atoms. In r²SCAN the lowest such bond that we found in the perfect crystal, calculated likewise, has its own level (+2/0) 0.51 eV above the valence-band top. The defect's state in r²SCAN lies only 0.06 eV lower than it would with such holes in such bonds far away, so they are taken as the host's, and that method counts no charge from +4 up. Whether a charge more positive than 0 is stable isn't known, since that turns on an energy that this method can't give. The hybrid started only from what was supplied, and from that study's structures, so a level beside a charge of +1 isn't settled here either.", "At each structure's end our DFT code searched for a lower electronic state, with the net spin free. The atoms were held in that search, so it can miss a state that is lower only once they have moved. For the states that count it found none more than 0.03 eV lower.", "Last, this hybrid relaxed the defect straight from each supplied structure. At −2 that gave the state that counts, whose gain on relaxing is from there.", "With r²SCAN, VASP also relaxed the states that are stable or nearly so in a larger supercell, of 144 atoms whose images lie 12.5 Å apart, and corrected them likewise. That changed their energies by +0.18 eV at +4, +0.35 eV at +3, +0.18 eV at +2, +0.09 eV at +1, +0.09 eV at 0, +0.10 eV at −1 and +0.13 eV at −2. DD-RSH-CAM wasn't run in that cell, and its energies at those charges are given the same changes. Any other charge takes the change of the nearest one that was repeated.", "As the Fermi level rises through the gap, the defect's charge seems to go from +4 to +1, then 0, then −2. (+4/+1) isn't settled, and came out 1.41 eV above the valence-band top and 4.92 eV below the conduction-band bottom. It takes more than one electron at once (negative U), and there the charge +3 lies 0.04 eV higher and +2 lies 0.12 eV higher. (+1/0) isn't settled, and came out 1.62 eV above the valence-band top and 4.71 eV below the conduction-band bottom. (0/−2) lies 5.20 eV above the valence-band top and 1.13 eV below the conduction-band bottom. It takes more than one electron at once (negative U), and there the charge −1 lies 0.37 eV higher.", "Counting from the valence-band top, the study from r²SCAN's energies, in HSE06's gap of 5.2 eV, has (+4/+1) at 0.51 eV; (+1/0) at 0.81 eV; (0/−2) at 4.28 eV. That puts (+4/+1) 4.69 eV, (+1/0) 4.39 eV and (0/−2) 0.92 eV below HSE06's conduction-band bottom. Not all of that study's levels are settled.", "At a charge of 0, it has 3 O at 1.27 Å, where Zr had 7 O at 2.05 to 2.30 Å (of which 4 O are now 3.17 to 3.48 Å away), and lies 1.3 Å off the site. At a charge of +1, with one unpaired electron and 74% of the atoms' spin on one O, it has 3 O at 1.27 Å, where Zr had 7 O at 2.05 to 2.30 Å (of which 4 O are now 3.15 to 3.48 Å away), and lies 1.4 Å off the site. At a charge of −2, it has 2 O at 1.28 Å, where Zr had 7 O at 2.05 to 2.30 Å (of which 5 O are now 2.57 to 3.85 Å away), and lies 1.6 Å off the site. At a charge of +4, it has 3 O at 1.27 Å, where Zr had 7 O at 2.05 to 2.30 Å (of which 4 O are now 2.41 to 3.31 Å away), and lies 1.3 Å off the site, and one O atom has moved 1.8 Å off its site, and two O have formed a bond of 1.39 Å.", "At a charge of +2 it can rearrange, but the best such structure that was found misses being stable by 0.12 eV where it comes nearest: it has 3 O at 1.27 Å, where Zr had 7 O at 2.05 to 2.30 Å (of which 4 O are now 2.81 to 3.47 Å away), and lies 1.4 Å off the site, and one O atom has moved 1.2 Å off its site, and two O have formed a bond of 1.45 Å.", "The defect's own relaxation in DD-RSH-CAM gained 0.25 eV at +4, 0.25 eV at +3, 0.19 eV at +2, 0.18 eV at +1, 0.15 eV at 0, 0.09 eV at −1 and 0.16 eV at −2.", "The following capture's numbers are only for information, and aren't settled, since its level isn't. At a charge of +1 the defect can capture an electron from the conduction-band bottom, which frees 4.71 eV. The atoms then move, by 2.6 amu^½ Å in mass-weighted distance, and give 1.53 eV to phonons, so the emission peaks at 3.18 eV. Of that relaxation, 0.29 eV is the correction for the cell's size, mostly for the ions' polarisation beyond it. The motion and its forces are only those within the cell. By the forces that set off that motion, the phonons' mean energy is 61 meV, and so the Huang–Rhys factor is 25. That makes the band 0.72 eV wide at half its height in the cold, and 0.79 eV at 300 K. The two states' parabolas cross 1.6 eV up, which is the classical barrier to capture without light. Any error in DD-RSH-CAM's gap passes into these energies.", "The search can miss holes that are trapped on separate anions, and the hybrid was given a further start for them only where its notes say so, on one choice of atoms. So a state with several holes may lie lower than any here, by some tenths of an eV or more, which would move or add levels on the valence band's side.", "At a charge of +4, some of the holes are in a bond between the host's own O atoms. In DD-RSH-CAM the lowest such bond that we found in the perfect crystal, calculated likewise, has its own level (+2/0) 1.36 eV above the valence-band top. The perfect crystal wasn't tried with several such bonds, which may attract each other, so a level at which a second one forms may still be the host's.", "This C has no valence electron left to give once the defect's charge is 0, so at +4 the further holes are on the host's atoms."]}, "run_times": ["HSE06 single point, with a search for lower states, in our DFT code (72 atoms): 25 s on one H200.", "HSE06 relaxation, with a search for lower states, in our DFT code (72 atoms): 11 s on one H200.", "HSE06 band edges of the host in our DFT code (12 atoms): 12 s on 16 vCPUs (AMD EPYC).", "HSE06 relaxation of the host's own cell in our DFT code (12 atoms): 41 s on 8 vCPUs (AMD EPYC).", "HSE06 band edges of the host in our DFT code (12 atoms): 31 s on 8 vCPUs (Intel Xeon).", "HSE06 relaxation, with a search for lower states, in our DFT code, 8 runs (72 atoms): 404 to 1,105 s each on 8 vCPUs (AMD EPYC).", "DD-RSH-CAM single point, with a search for lower states, in our DFT code (72 atoms): 23 s on one H200.", "DD-RSH-CAM relaxation, with a search for lower states, in our DFT code (72 atoms): 28 s on one H200.", "DD-RSH-CAM band edges of the host in our DFT code (12 atoms): 20 s on 16 vCPUs (AMD EPYC).", "DD-RSH-CAM relaxation of the host's own cell in our DFT code (12 atoms): 230 s on 8 vCPUs (Intel Xeon).", "DD-RSH-CAM band edges of the host in our DFT code (12 atoms): 51 s on 8 vCPUs (AMD EPYC).", "DD-RSH-CAM relaxation, with a search for lower states, in our DFT code, 8 runs (72 atoms): 716 to 1,821 s each on 8 vCPUs (AMD EPYC, Intel Xeon).", "HSE06 single point, with a search for lower states, in our DFT code (72 atoms): 474 s on 8 vCPUs (Intel Xeon).", "DD-RSH-CAM single point, with a search for lower states, in our DFT code (72 atoms): 172 s on 8 vCPUs (AMD EPYC).", "HSE06 single point of a reference in our DFT code, 2 runs (2 to 4 atoms): 24 to 41 s each on 8 vCPUs (AMD EPYC).", "r²SCAN single point, with a search for lower states, in our DFT code, 5 runs (72 atoms): 46 to 152 s each on 8 vCPUs (AMD EPYC, Intel Xeon).", "r²SCAN single point of a reference in our DFT code, 2 runs (2 to 4 atoms): 4 to 8 s each on 8 vCPUs (AMD EPYC).", "G₀W₀ of the host in our DFT code (12 atoms): 22 s on 16 vCPUs (AMD EPYC).", "G₀W₀ of a doped supercell in our DFT code, 4 runs (72 atoms): 51 to 104 s each on 16 vCPUs (AMD EPYC, Intel Xeon)."]}